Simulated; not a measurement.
{"formula": "La2Ru3Ga9", "space_group": "Cmcm", "property": "relaxed structure and formation energy", "method": {"name": "r²SCAN", "program": "dft", "known_error": "On alloys and other crystals with few anions or none in our tests, it missed measured formation enthalpies by 0.05 eV per atom and volumes by 1.5% on average. Its competing phases and elements may have used any of our builds. Put on one zero, their energies agreed within 0.13 meV per atom in nine of ten, but about one magnetic run in fifty ended in another state."}, "notes": ["A learned potential took the relaxation's first steps, and DFT finished it. No distortion of lower symmetry was looked for, except any that an order of spins or orbitals brings, so the crystal may be unstable against one.", "The hull is built from a list of measured and predicted phases of these elements, in the same method. Most of those were relaxed by a learned potential and then loosely by DFT, which in a few left the potential's cell as it was.", "In our tests the cohesive energies of 22 transition metals missed by 0.4 eV per atom on average, and a compound carries its elements' errors in proportion.", "The states at the Fermi level are averaged over about 0.1 eV.", "A label such as Ru1 counts that element's sites, in the structure's order.", "The formation energy is relative to double hcp La, hcp Ru and α-Ga.", "Our list of phases has no other structure of this formula, so none was compared.", "The relaxed crystal is itself among the listed phases, one from the Materials Project."], "values": {"formation_energy_eV_per_atom": -0.564, "energy_above_hull_meV_per_atom": 26, "cohesive_energy_eV_per_atom": 4.3, "band_gap_eV": 0.0, "states_at_fermi_level_per_eV_per_atom": 0.49, "unenhanced_sommerfeld_coefficient_mJ_per_K2_per_mol_of_atoms": 1.16, "density_g_per_cm3": 8.16, "volume_Å3_per_atom": 17.57, "magnetic_order": "none", "dimensions_of_bonding": 3, "is_polar": false, "nearest_neighbours_Å": {"Ru–Ga": 2.58, "Ga–Ga": 2.65, "La–Ga": 3.11}, "neighbours": {"La": "11 Ga at 3.11 to 3.19 Å and 6 Ru (4 at 3.48 and 2 at 3.59 Å)", "Ru1 and Ru2": "8 Ga at 2.58 to 2.71 Å and 4 La at 3.48 to 3.59 Å", "Ga1": "6 Ga (2 at 2.68 and 4 at 2.76 Å), 2 Ru at 2.71 Å and 2 La at 3.12 Å", "Ga2": "3 Ru (2 at 2.62 and 1 at 2.68 Å), 5 Ga (1 at 2.65, 2 at 2.74 and 2 at 2.87 Å) and 2 La at 3.17 Å", "Ga3": "6 Ga at 2.68 to 2.87 Å, 2 Ru at 2.69 Å and 2 La at 3.11 and 3.13 Å", "Ga4": "3 Ru (2 at 2.58 and 1 at 2.60 Å), 5 Ga at 2.74 to 3.05 Å and 3 La (1 at 3.14, 1 at 3.16 and 1 at 3.19 Å)"}, "lowest_mixture_of_other_formulas": [{"formula": "RuGa2", "space_group": "Fddd", "share_of_atoms": 0.536, "formation_energy_eV_per_atom": -0.439, "structure_is_from": "the Materials Project"}, {"formula": "LaGa2", "space_group": "P6/mmm", "share_of_atoms": 0.321, "formation_energy_eV_per_atom": -0.819, "structure_is_from": "the Materials Project"}, {"formula": "LaRuGa2", "space_group": "Pnma", "share_of_atoms": 0.143, "formation_energy_eV_per_atom": -0.643, "structure_is_from": "OQMD"}], "energy_above_that_mixture_meV_per_atom": 26}, "structure": {"cell": {"a": 12.914, "b": 7.657, "c": 9.948}, "sites": [["La", "8g", 0.1622, 0.1627, 0.25], ["Ru", "4a", 0, 0, 0], ["Ru", "8e", 0.3245, 0, 0], ["Ga", "4c", 0, 0.86, 0.25], ["Ga", "8f", 0, 0.3425, 0.0546], ["Ga", "8g", 0.104, 0.5565, 0.25], ["Ga", "16h", 0.1614, 0.1772, 0.5703]], "relaxed_in": "r²SCAN", "before_relaxation": {"source": "a calculated one from the Materials Project", "space_group": "Cmcm", "cell": {"a": 12.919, "b": 7.661, "c": 9.941}, "sites": [["La", "8g", 0.1619, 0.1633, 0.25], ["Ru", "4a", 0, 0, 0], ["Ru", "8e", 0.3246, 0, 0], ["Ga", "4c", 0, 0.8604, 0.25], ["Ga", "8f", 0, 0.342, 0.0539], ["Ga", "8g", 0.1041, 0.5568, 0.25], ["Ga", "16h", 0.1618, 0.1769, 0.5707]]}}, "notes_on_the_results": {"notes": ["No lower state came from starting with parallel or opposed spins."]}, "run_times": {"relaxation_and_ground_state": ["The learned potential PET-MAD, first guess at the structure, which DFT may not use (28 atoms): 14 s on 4 vCPUs (AMD EPYC).", "r²SCAN single point (28 atoms, 3×3×3 k-mesh, spin-polarised): 57 s on 4 vCPUs (Intel Xeon).", "r²SCAN single point, 12 runs: from 12 s (28 atoms, 72 k-points, light settings) to 1.7 min (28 atoms, 72 k-points, spin-polarised, light settings) on 16 vCPUs, summing to 7.4 min.", "r²SCAN relaxation (28 atoms, 96 k-points, 5 steps): 41 s on 16 vCPUs (Intel Xeon).", "r²SCAN single point with band energies (28 atoms, 96 k-points, bands at 106 k-points): 72 s on 16 vCPUs (Intel Xeon).", "Together these used 2.6 vCPU-hours."]}}